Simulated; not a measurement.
{"formula": "NaInBr4", "space_group": "P2_12_12_1", "property": "large polarons", "method": {"name": "r²SCAN+rVV10, by Fröhlich's model and Feynman's solution of it, from the band masses, the Born charges and the vibrations at Γ, with the response to a field in r²SCAN", "program": "dft", "known_error": "In our tests on six simple semiconductors and halides, the electrons' coupling lay within 20% of the value that follows from measurements in five (listed by Devreese, arXiv:cond-mat/0004497) and was half of it in CuCl (whose measured phonon we took from memory), and holes, edges of d or f bands and compounds of Pb, Bi or Po weren't tested."}, "notes": ["Spin–orbit coupling is left out. Where an edge is made of the levels of In or Br, other than s levels, it can change that carrier's mass severalfold, and the other values change with the mass.", "Masses are in electron masses, at the polar phonons' energy from each band edge, and α is the Fröhlich coupling. The model leaves out short-range forces, which can trap a carrier whatever its α.", "Here k is in the reciprocal vectors of the cell that is given.", "The remaining notes are on the crystal's structure and ground state.", "The gap of a halide in r²SCAN+rVV10 is typically 25 to 35% too narrow, by our tests."], "values": {"electron_frohlich_coupling": 3.27, "electron_polaron_binding_meV": 56, "electron_polaron_mass_m_e": 0.91, "hole_frohlich_coupling": null, "hole_polaron_binding_meV": null, "hole_polaron_mass_m_e": null, "mean_longitudinal_polar_phonon_meV": 16}, "structure": {"cell": {"a": 6.72, "b": 10.336, "c": 10.827}, "sites": [["Na", "4a", 0.0565, 0.0328, 0.145], ["In", "4a", 0.0289, 0.7431, 0.7867], ["Br", "4a", 0.1478, 0.5491, 0.9069], ["Br", "4a", 0.1527, 0.7529, 0.2086], ["Br", "4a", 0.1772, 0.9458, 0.8835], ["Br", "4a", 0.1876, 0.7427, 0.576]], "relaxed_in": "r²SCAN+rVV10", "starting_structure": "a measured one from the Crystallography Open Database"}, "ground_state": {"method": "r²SCAN+rVV10", "program": "dft", "energy_above_hull_meV_per_atom": 35, "magnetic_order": "none"}, "notes_on_the_results": {"notes": ["ε∞ is 3.24 and ε₀ is 6.98, and 1/ε∞ − 1/ε₀, as a mean over directions, is 0.165. The longitudinal polar modes that screen most lie between 7 and 31 meV. One mean stands for them only roughly.", "Electrons, at Γ: the conductivity mass is 0.44, and α uses ⟨√m⟩² = 0.44. Summed over the polar modes, α is 3.27, and with a mean phonon of 16 meV the length √(ħ/2mω) is 23.0 Å. The polaron is bound by 56.2 meV, and its mass is 0.91.", "Holes, at a point near k = (0, 0.39, 0.24): the conductivity mass is 4.4, and α uses ⟨√m⟩² = 5.1, over 2 bands. Summed over the polar modes, α is 11.27, and with a mean phonon of 16 meV the length √(ħ/2mω) is 6.8 Å. The polaron is bound by 266 meV, and its mass is 1600. With the band's anisotropy, the coupling adds to the polaron's mass, to first order, as α = 15.80 would in a round band. The bands' mixing, which is left out, would make the polaron heavier. By direction and band, the masses run from about 2.0 to 45 or more, so one mass stands for them only roughly. The polaron's binding and mass are unsure, since so strongly coupled a carrier may well trap itself and hop, which a large polaron's model doesn't describe. None of these numbers for the holes counts as a value, since in some directions their band turns back short of the energy at which its mass is fitted, so that the fitted masses jump from one direction to the next.", "Each band within 0.12 eV of an edge is calculated out to 0.4 Å⁻¹ from it, and interpolated smoothly between the calculated directions. The conductivity mass is from the carriers' mean squared speed in those bands, by Boltzmann's weights. Their kT is set to two fifths of the phonons' energy, so that a parabolic band's current would be carried at that energy.", "For the coupling and the range of masses, a band is taken as a parabola in each direction, which understates α and the polaron's mass where it flattens further out. Where it doesn't reach the phonons' energy, the parabola is fitted where it comes nearest to that, and is rough. In the coupling, a split-off band counts by its Boltzmann factor at 300 K, or is left out if it's over 0.04 eV away and flat in some direction. A polaron's mass is the conductivity mass times the factor that Feynman's whole solution gives for the ellipsoid that best fits its band."]}, "run_times": {"this_property": ["r²SCAN+rVV10 finite-difference Γ-point phonons with their ground state (24 atoms, 16 k-points): 3.4 min on 16 vCPUs (Intel Xeon).", "r²SCAN DFPT permittivity and Born charges with their ground state (24 atoms, 16 k-points, further k-points of its own for the field's response): 29 s on 16 vCPUs (AMD EPYC).", "r²SCAN+rVV10 single point with band energies, 2 runs (24 atoms, 16 k-points): 32 s (bands at 56 k-points) and 60 s (bands at 204 k-points) on 16 vCPUs (AMD EPYC).", "r²SCAN+rVV10 single point with band energies (24 atoms, 16 k-points, bands at 1 k-point): 18 s on 4 vCPUs (Intel Xeon).", "Together these used 88 vCPU-minutes."]}}